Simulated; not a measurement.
{"formula": "LuTc2", "space_group": "P6_3/mmc", "property": "orbital make-up of the electronic states", "method": {"name": "r²SCAN, with Löwdin's projections of the states", "program": "our DFT code", "known_error": "In our tests on 61 crystals, our DFT code and VASP agreed within 0.05 eV on a centre and 1 point on a share nine times in ten, but another choice of orbitals often changes a share by 10 to 60% of itself, and typically moves a centre by 0.1 eV, or by 0.3 for an early metal's d and 0.7 for a metal's p."}, "notes": ["Our DFT code projects the states on free atoms' orbitals, made orthogonal by Löwdin's method, and our own script averages over energy, so counts and shares are approximate.", "A shell's centre is the mean energy of the middle 80% of its filled states, over all its element's atoms, and its marks are the means around their 10% and 90% points. Its count includes its share of the bonds, so a formally empty shell has one too.", "Energies are from the Fermi level, and states are counted down to −12 eV, or −17 for Lu 5d. A shell may have gaps between its marks, so its centre is a mean and needn't be a level. Weight in a distant band can pull a mark far out, and the centre too.", "Densities of states are of both spins, and are converged to about 5%, except beside narrow peaks and in dips. Those at the Fermi level are averaged over about 0.1 eV, so beside a steep edge they take in its tail.", "The rest of the states lies in shells that aren't named, such as most elements' outer s, or in no orbital, as between the atoms. Most metals' empty p shells aren't projected on, so their neighbours' counts and shares take in part of that weight.", "The d shell of Lu is wide enough to take in part of the neighbours' states, so its weight in the filled states and at the Fermi level can be too high.", "r²SCAN puts Lu's filled 4f levels too high, so their centre is too shallow.", "These states are calculated without spin–orbit coupling, which would split Lu 4f."], "values": {"filled_shells": {"Lu 5d": {"electrons_per_atom": 2.2, "centre_eV": -2.18, "lower_mark_eV": -4.2, "upper_mark_eV": -0.5}, "Lu 4f": {"electrons_per_atom": 14.0, "centre_eV": -4.19, "lower_mark_eV": -4.3, "upper_mark_eV": -4.1}, "Tc 4d": {"electrons_per_atom": 6.1, "centre_eV": -2.53, "lower_mark_eV": -4.4, "upper_mark_eV": -0.7}}, "states_at_the_fermi_level_per_eV_per_atom": 1.08, "mean_states_per_eV_per_atom_in_ranges_from_the_fermi_level": {"−1.5 to 0 eV": 0.99, "−0.3 to 0 eV": 0.73, "0 to 0.3 eV": 1.0, "0 to 1.5 eV": 0.91}, "shares_at_the_fermi_level_percent": {"Tc 4d": 77, "Lu 5d": 14, "the rest": 8}, "states_at_the_fermi_level_per_eV_per_atom_of_its_element": {"Lu 5d": 0.47, "Lu 4f": 0.012, "Tc 4d": 1.25}}, "structure": {"cell": {"a": 5.285, "c": 8.74}, "sites": [["Lu", "4f", "1/3", "2/3", 0.0628], ["Tc", "2a", 0, 0, 0], ["Tc", "6h", 0.8283, 0.6566, 0.25]], "relaxed_in": "r²SCAN", "starting_structure": "a calculated one from the Materials Project"}, "ground_state": {"method": "r²SCAN", "program": "our DFT code", "energy_above_hull_meV_per_atom": 0, "magnetic_order": "none"}, "notes_on_the_results": {"notes": ["Within 1.5 eV of the Fermi level the density of states, per eV and atom and averaged over about 0.1 eV, is highest (1.34) at −1.30 eV. Within 1.5 eV of the Fermi level it is lowest (0.42) at the upper end of that range."]}, "run_times": {"this_property": ["Our DFT code, r²SCAN single point with density of states (12 atoms, 256 k-points, 1,568-point k-mesh for the density of states): 28 s on 16 vCPUs (AMD EPYC)."]}}